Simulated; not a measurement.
{"formula": "Ca2ZnO3", "space_group": "Cmc2_1", "property": "point defect", "of": {"defect": "Li on Ca's site"}, "method": {"name": "HSE06 supercell at one k-point, with the atoms held where r²SCAN left them after a search in PBEsol, and corrected for its size", "program": "VASP 6.6.1, with our DFT code for the band gap and the permittivities, and pydefect 0.10.1 for the correction", "known_error": "Only two deep acceptors' levels were checked, which were 0.06 and 0.13 eV deeper than measured; it binds localised holes less deeply than our study in r²SCAN, by up to 2 eV in the widest gaps."}, "notes": ["Charges from +1 to −1 were calculated, in a supercell of 72 atoms whose images lie 9.7 Å apart. There, at one mean-value k-point, away from Γ, VASP relaxed ten defect structures with PBEsol, and then, with r²SCAN, the best at each charge that the defect held. A relaxation stops, often at its first step in the second functional, once it is predicted to gain under 4 meV more in the first or 8 meV in the second, and that gain is counted. One that runs out of steps may have up to 50 meV left. The size correction (after Kumagai and Oba) uses a static permittivity of 7.1 to 13.7 by axis.", "This Li has no valence electron left to give once the defect's charge is −1, so at +1 the further holes are on the host's atoms. Only the nearest neighbours are listed, so longer bonds may be left out.", "The remaining notes are on the crystal's structure and ground state.", "The gap in r²SCAN is typically 20 to 30% too narrow, by our tests."], "caution": "Some of these results are doubtful; see the notes after them.", "values": {"host_band_gap_eV": 4.07, "stable_charges": [1, 0, -1], "further_charges_may_be_stable": true, "transition_levels": [{"charges": "+1/0", "above_valence_band_eV": 0.63, "below_conduction_band_eV": 3.44}, {"charges": "0/-1", "above_valence_band_eV": 0.67, "below_conduction_band_eV": 3.4}]}, "structure": {"cell": {"a": 11.246, "b": 6.483, "c": 4.83}, "sites": [["Ca", "8b", 0.1601, 0.1772, 0], ["Zn", "4a", 0, 0.3382, 0.4701], ["O", "4a", 0, 0.3683, 0.051], ["O", "8b", 0.1536, 0.1766, 0.5095]], "relaxed_in": "r²SCAN", "starting_structure": "a calculated one from the Alexandria database"}, "ground_state": {"method": "r²SCAN", "program": "our DFT code", "energy_above_hull_meV_per_atom": 100, "magnetic_order": "none"}, "notes_on_the_results": {"notes": ["VASP then ran HSE06 on three of the defect's structures and on the perfect cell, with the atoms held. Those are the states that were stable in r²SCAN or might become so, and the hybrid hasn't tested any other charge. The valence-band top is the perfect cell's highest level, moved by r²SCAN's step from its k-point to the true top, and the gap of 4.1 eV is HSE06's by our DFT code.", "As the Fermi level rises through the gap, the defect's charge goes from +1 to 0, then −1. (+1/0) lies 0.63 eV above the valence-band top and 3.44 eV below the conduction-band bottom. (0/−1) lies 0.67 eV above the valence-band top and 3.40 eV below the conduction-band bottom.", "Counting from the valence-band top, the study from r²SCAN's energies, in the same gap, has (0/−1) at 1.13 eV. That study's energy at a charge of 0 isn't plain r²SCAN's, whose self-interaction tends to spread a carrier. The trapped hole's energy is taken from its orbital, as calculated in the same structure without that carrier.", "At a charge of −1, it has 4 O at 1.96 to 2.43 Å, where Ca had 5 O at 2.20 to 2.46 Å (of which 1 O is now 2.89 Å away), and lies 0.3 Å off the site. At a charge of 0, with one unpaired electron and 57% of the atoms' spin on one O, it has 4 O at 2.03 to 2.32 Å, where Ca had 5 O at 2.20 to 2.46 Å (of which 1 O is now 2.84 Å away). At a charge of +1, it has 4 O at 1.96 to 2.27 Å, where Ca had 5 O at 2.20 to 2.46 Å (of which 1 O is now 2.82 Å away), and lies 0.4 Å off the site, and one O atom has moved 1.7 Å off its site, and two O have formed a bond of 1.51 Å.", "With self-interaction taken out, the study in r²SCAN traps a hole 1.13 eV from the valence-band top, at a charge of 0. Methods can differ by half an eV or more on such a carrier, even on one structure.", "No starting structure put a second hole into the first one's distortion, so a state with two may lie lower than any here, which would deepen its level or add one.", "The charge 0 is stable by only 0.02 eV, which is within this method's error, so it may not be stable at all. In the study in r²SCAN, the last hole at a charge of +1 is bound hardly more deeply, if at all, than one that traps itself in the perfect crystal, which gains 0.57 eV with its self-interaction avoided. So it may belong or pass to the host, and that charge may not be stable. HSE06 often makes so wide a gap too narrow, by a few tenths of an eV or, in the widest, by over 2 eV, so levels may lie further from one edge or both than is given, and one just inside the true gap may be missed.", "Another form of this crystal is 2 meV per atom lower, so this one may be unstable to a distortion that this supercell can't hold."]}, "run_times": {"this_property": ["Our DFT code, r²SCAN single point (12 atoms, 48 k-points): 9 s on 4 vCPUs (AMD EPYC).", "Our DFT code, HSE06 single point with band energies (12 atoms, 48 k-points, bands at 1 k-point): 50 s on 16 vCPUs (AMD EPYC).", "Our DFT code, r²SCAN single point with band energies (12 atoms, 150 k-points, bands at 4 k-points): 14 s on 4 vCPUs (AMD EPYC).", "Our DFT code, r²SCAN DFPT Γ-point phonons, permittivity and Born charges with their ground state (12 atoms, 48 k-points, further k-points of its own for the field's response): 32 s on 16 vCPUs (AMD EPYC).", "pydefect, finite-size charge corrections, 19 runs: 2 to 5 s each on 4 vCPUs (AMD EPYC), summing to 54 s.", "Its runs, timed or not, include those on the perfect crystal, and the semilocal search for the defect's structures."]}}